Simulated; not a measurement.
{"formula": "C12H12Ho2N2O16", "space_group": "P-1", "property": "electric field gradients and quadrupole couplings", "method": {"name": "r²SCAN+rVV10", "program": "our DFT code", "known_error": "In our tests on 74 crystals, 83 quadrupole couplings of various elements lay typically 10% from the measured ones, and within 25% four times in five, though small ones can be far off."}, "notes": ["The gradients are for atoms at rest. Vzz is the tensor's principal value of largest size. A coupling is the size of eQVzz/h, for the isotope's tabulated quadrupole moment Q (Stone, IAEA, INDC(NDS)-0833, 2021). A site's number counts its element's sites in the structure's order.", "Our tests had no ²H, and no ¹⁴N in a molecule. Where water or a CH₃, NH₃ or NH₄ group turns, a measured coupling is an average, and can be far smaller.", "Any hyperfine field from the 4f moments of Ho is left out.", "The remaining notes are on the crystal's structure and ground state.", "Ho is calculated as trivalent, with its 4f electrons held in the core, so their moment and levels are left out. Its PAW file is pslibrary's, regenerated with an added f projector that was set by agreement with VASP.", "The gap in r²SCAN+rVV10 is usually too narrow, but the 4f levels that are left out, above all Pr's and Tb's, can really lie inside a wide gap, and make the real one narrower still."], "caution": "Some of these results are doubtful; see the notes after them.", "structure": {"cell": {"a": 6.594, "b": 7.737, "c": 9.092, "alpha": 95.58, "beta": 111.93, "gamma": 94.37}, "sites": [["N", "2i", 0.0686, 0.376, 0.4104], ["H", "2i", 0.0164, 0.8244, 0.7823], ["H", "2i", 0.0385, 0.778, 0.4505], ["H", "2i", 0.0665, 0.4348, 0.9071], ["H", "2i", 0.1057, 0.2384, 0.8862], ["H", "2i", 0.2444, 0.2954, 0.2736], ["H", "2i", 0.2472, 0.7386, 0.6288], ["Ho", "2i", 0.3799, 0.7657, 0.2153], ["C", "2i", 0.0971, 0.6784, 0.5286], ["C", "2i", 0.1285, 0.2375, 0.3203], ["C", "2i", 0.1632, 0.5394, 0.4349], ["C", "2i", 0.2384, 0.0997, 0.4216], ["C", "2i", 0.3893, 0.0367, 0.9833], ["C", "2i", 0.4168, 0.5301, 0.9243], ["O", "2i", -0.0027, 0.6838, 0.0967], ["O", "2i", 0.2437, 0.956, 0.3485], ["O", "2i", 0.2796, 0.9904, 0.0616], ["O", "2i", 0.3044, 0.5832, 0.3802], ["O", "2i", 0.2825, 0.6267, 0.9465], ["O", "2i", 0.3147, 0.1365, 0.5713], ["O", "2i", 0.3372, 0.1387, 0.8788], ["O", "2i", 0.425, 0.4757, 0.7931]], "relaxed_in": "r²SCAN+rVV10", "starting_structure": "a measured one from the Crystallography Open Database"}, "values": {"sites": {"N": {"Vzz_1e21_V_per_m2": -7.92, "asymmetry": 0.08, "Vzz_axis": "at 90° to its shortest bond (to C)", "isotope": "14N", "quadrupole_coupling_size_MHz": 3.92, "highest_NQR_line_MHz": 3.01}, "H1": {"Vzz_1e21_V_per_m2": 2.7, "asymmetry": 0.07, "isotope": "2H", "quadrupole_coupling_size_MHz": 0.187, "highest_NQR_line_MHz": 0.143}, "H2": {"Vzz_1e21_V_per_m2": 2.61, "asymmetry": 0.07, "isotope": "2H", "quadrupole_coupling_size_MHz": 0.18, "highest_NQR_line_MHz": 0.138}, "H3": {"Vzz_1e21_V_per_m2": 3.8, "asymmetry": 0.14, "isotope": "2H", "quadrupole_coupling_size_MHz": 0.262, "highest_NQR_line_MHz": 0.206}, "H4": {"Vzz_1e21_V_per_m2": 3.26, "asymmetry": 0.14, "isotope": "2H", "quadrupole_coupling_size_MHz": 0.225, "highest_NQR_line_MHz": 0.177}, "H5": {"Vzz_1e21_V_per_m2": 2.68, "asymmetry": 0.07, "isotope": "2H", "quadrupole_coupling_size_MHz": 0.185, "highest_NQR_line_MHz": 0.142}, "H6": {"Vzz_1e21_V_per_m2": 2.66, "asymmetry": 0.1, "isotope": "2H", "quadrupole_coupling_size_MHz": 0.184, "highest_NQR_line_MHz": 0.142}, "Ho": {"Vzz_1e21_V_per_m2": null}, "C1": {"Vzz_1e21_V_per_m2": 3.13, "asymmetry": 0.4}, "C2": {"Vzz_1e21_V_per_m2": 3.37, "asymmetry": 0.33}, "C3": {"Vzz_1e21_V_per_m2": 3.33, "asymmetry": 0.44}, "C4": {"Vzz_1e21_V_per_m2": 4.02, "asymmetry": 0.34}, "C5": {"Vzz_1e21_V_per_m2": 3.76, "asymmetry": 0.27}, "C6": {"Vzz_1e21_V_per_m2": 3.87, "asymmetry": 0.25}, "O1": {"Vzz_1e21_V_per_m2": -14.1, "asymmetry": 0.78, "isotope": "17O", "quadrupole_coupling_size_MHz": 8.74, "highest_NQR_line_MHz": 2.4}, "O2": {"Vzz_1e21_V_per_m2": -14.0, "asymmetry": 0.53, "isotope": "17O", "quadrupole_coupling_size_MHz": 8.64, "highest_NQR_line_MHz": 2.47}, "O3": {"Vzz_1e21_V_per_m2": -12.7, "asymmetry": 0.38, "isotope": "17O", "quadrupole_coupling_size_MHz": 7.85, "highest_NQR_line_MHz": 2.29}, "O4": {"Vzz_1e21_V_per_m2": -13.1, "asymmetry": 0.81, "isotope": "17O", "quadrupole_coupling_size_MHz": 8.09, "highest_NQR_line_MHz": 2.21}, "O5": {"Vzz_1e21_V_per_m2": -12.3, "asymmetry": 0.5, "isotope": "17O", "quadrupole_coupling_size_MHz": 7.62, "highest_NQR_line_MHz": 2.19}, "O6": {"Vzz_1e21_V_per_m2": -13.1, "asymmetry": 0.58, "isotope": "17O", "quadrupole_coupling_size_MHz": 8.1, "highest_NQR_line_MHz": 2.3}, "O7": {"Vzz_1e21_V_per_m2": -10.8, "asymmetry": 0.68, "isotope": "17O", "quadrupole_coupling_size_MHz": 6.69, "highest_NQR_line_MHz": 1.87}, "O8": {"Vzz_1e21_V_per_m2": -12.8, "asymmetry": 0.35, "isotope": "17O", "quadrupole_coupling_size_MHz": 7.91, "highest_NQR_line_MHz": 2.32}}}, "ground_state": {"method": "r²SCAN+rVV10", "program": "our DFT code", "energy_above_hull_meV_per_atom": 121, "magnetic_order_without_4f_moments": "none"}, "notes_on_the_results": {"notes": ["In 10²¹ V/m², Vzz comes out as +7.65 (asymmetry 0.24) at Ho. That isn't given as a value, since the 4f electrons are frozen as a round shell, which leaves out their own gradient.", "By Löwdin's projections, N's p orbital along the axis of Vzz holds 1.54 electrons, and the two across it 1.18 each on average. These counts move charge from anions to cations, so they compare only between sites with like neighbours, and to about 0.03 electron. In our tests such counts followed large changes of a gradient, but not always those of about 10%.", "Where the asymmetry is near 1, Vzz's sign and axis say little."]}, "run_times": {"this_property": ["Our DFT code, r²SCAN+rVV10 single point with electric field gradients (44 atoms, 96 k-points): 26 s on 16 vCPUs (AMD EPYC).", "Our DFT code, r²SCAN+rVV10 single point (44 atoms, 96 k-points): 34 s on 16 vCPUs (AMD EPYC).", "Together these used 16 vCPU-minutes."]}}